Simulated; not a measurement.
{"formula": "Ag2CdSnS4", "space_group": "Pc", "property": "Bader charges", "method": {"name": "r²SCAN+rVV10, with Bader's analysis of the density", "program": "our DFT code", "known_error": "In our tests on over 100 crystals, our DFT code's and VASP's mean charges of an element differed by 0.01 e in the median, and by about 0.3 e at most, in perchlorates, where our DFT code's match a calculation with all the electrons."}, "notes": ["A Bader charge is not an oxidation state: in a salt it's usually smaller, and in an alloy it also counts how the atoms share the space.", "Our own script averages the atoms' charges, and gives any maximum of the density on a bond between two like atoms of a non-metal or metalloid to those atoms.", "The values leave out spin–orbit coupling.", "The remaining notes are on the crystal's structure and ground state.", "r²SCAN+rVV10 puts Cu's and Ag's filled d levels too high, so such a compound's gap is typically 0.6 to 1.1 eV too narrow, and can close."], "structure": {"cell": {"a": 6.73, "b": 7.037, "c": 10.608, "beta": 129.5}, "sites": [["Ag", "2a", 0, 0.1566, 0], ["Ag", "2a", 0.2629, 0.3293, 0.7515], ["Cd", "2a", 0.7474, 0.324, 0.2448], ["Sn", "2a", 0.4981, 0.1742, 0.4981], ["S", "2a", 0.1353, 0.3306, 0.2552], ["S", "2a", 0.3736, 0.1474, 0.9961], ["S", "2a", 0.6271, 0.3324, 0.7421], ["S", "2a", 0.8579, 0.1781, 0.5]], "relaxed_in": "r²SCAN+rVV10", "starting_structure": "a calculated one from the Open Quantum Materials Database"}, "values": {"mean_charges_e": {"Ag": 0.44, "Cd": 0.94, "Sn": 1.59, "S": -0.85}, "mean_basin_volumes_Å3": {"Ag": 22.4, "Cd": 20.3, "Sn": 18.6, "S": 27.5}}, "ground_state": {"method": "r²SCAN+rVV10", "program": "our DFT code", "energy_above_hull_meV_per_atom": 6, "magnetic_order": "none"}, "run_times": {"this_property": ["Our DFT code, r²SCAN+rVV10 single point with Bader charges (16 atoms, 96 k-points): 25 s on 16 vCPUs (AMD EPYC)."]}}